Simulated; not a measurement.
{"formula": "BaCe2O4", "space_group": "Pnma", "property": "surface energy and band edges", "of": {"face": "(0 0 1)", "termination": "O, with O at 0.53 Å and Ba at 0.87 Å beneath it as cut"}, "method": {"name": "r²SCAN+U (U = 1 eV on Ce) on a slab", "program": "dft"}, "notes": ["The cut breaks 15.4 Ba–O (2.92 to 3.05 Å) and 5.1 Ce–O (2.37 Å) bonds per nm², for the two new faces together.", "In the slab, the orbitals that have a U started from the crystal's own filling. The free atoms were slightly shaken. The outer ions' other fillings weren't searched, and one may lie lower.", "The slab is bare and stoichiometric. A learned potential (PET-OMat) chose its cut and starting positions, from which r²SCAN+U relaxed it.", "The remaining notes are on the crystal's structure and ground state.", "In our tests on UO₂, CeO₂ and CeF₃, the gap in r²SCAN+U was about 1 to 3 eV too narrow (against the measured gaps in Chen and Kaltsoyannis, J. Phys. Chem. C 126, 11426, 2022; Lukens et al., Chemical Science, 2023; and Itoh et al., Journal of Luminescence, 2009).", "r²SCAN+U can choose the wrong magnetic order, or give one to a crystal that really has none."], "caution": "Some of these results are doubtful; see the notes after them.", "structure": {"cell": {"a": 10.675, "b": 3.645, "c": 12.57}, "sites": [["Ba", "4c", 0.249, 0.25, 0.1472], ["Ce", "4c", 0.0766, 0.25, 0.8878], ["Ce", "4c", 0.0795, 0.25, 0.3874], ["O", "4c", 0.0706, 0.25, 0.5765], ["O", "4c", 0.2878, 0.25, 0.8256], ["O", "4c", 0.3768, 0.25, 0.5181], ["O", "4c", 0.4857, 0.25, 0.2834]], "relaxed_in": "r²SCAN+U (U = 1 eV on Ce)", "starting_structure": "a calculated one from the Materials Project", "slab": {"atoms": 28, "thickness_A": 12.6, "surface_cell": {"a": 3.64, "b": 10.67, "gamma": 90.0}}}, "values": {"surface_energy_J_per_m2": null, "ionisation_energy_eV": null, "electron_affinity_eV": null}, "ground_state": {"method": "r²SCAN+U", "program": "dft", "energy_above_hull_meV_per_atom": 0, "magnetic_order": "ferromagnetic", "kind_of_order_is_decided_in_this_method": false}, "notes_on_the_results": {"notes": ["The slab, or the cell that it's set against, may not have kept the crystal's state of spins and orbitals, since the slab has under a quarter of that cell's gap. So its figures are unreliable, and none is given as a value.", "The remaining notes are on the crystal's structure and ground state.", "Learned potentials relaxed some other structures of this formula and put them higher, and DFT didn't calculate them, so one may still be lower.", "The magnetic order is undecided, since the lowest states are too close to rank with confidence.", "The gap depends on the order: in r²SCAN+U and on the same k-points, another state, with opposed spins and no net moment, has a gap that is 0.12 eV wider."], "on_the_method": {"known_error": "None applies, since it gives no value."}}, "run_times": {"this_property": ["The learned potential PET-OMat, first guess at the structure, which DFT may not use (28 atoms): 7 s on 4 vCPUs (Intel Xeon).", "The learned potential PET-OMat, screening and relaxations of candidate slabs, 4 runs: from 60 s (at most 96 atoms, 1 face) to 6.3 min (at most 200 atoms, 4 faces) on 16 vCPUs, summing to 11 min.", "r²SCAN+U relaxation in a fixed cell, with its SCF unconverged, 4 runs (spin-polarised, cell with vacuum): from 8.6 min (28 atoms, 21 k-points) to 2.6 h (56 atoms, 15 k-points) on 16 vCPUs (AMD EPYC), summing to 5.1 h.", "r²SCAN+U relaxation in a fixed cell, 3 runs (spin-polarised, cell with vacuum): from 93 min (28 atoms, 21 k-points, 11 steps) to 4.2 h (56 atoms, 15 k-points, 3 steps) on 32 vCPUs (AMD EPYC), summing to 8.6 h.", "r²SCAN+U relaxation in a fixed cell, 6 runs (spin-polarised): from 13 min (28 atoms, 72 k-points, 4 steps) to 2.0 h (56 atoms, 48 k-points, 4 steps) on 16 vCPUs (AMD EPYC), summing to 4.9 h.", "r²SCAN+U single point, 7 runs (spin-polarised): from 85 s (28 atoms, 72 k-points) to 50 min (28 atoms, 75 k-points, cell with vacuum) on 16 vCPUs (AMD EPYC), summing to 2.0 h.", "r²SCAN+U single point, 4 runs (spin-polarised): from 5.1 min (28 atoms, 540 k-points) to 86 min (84 atoms, 16 k-points, cell with vacuum) on 32 vCPUs, summing to 3.1 h.", "r²SCAN+U single point, with its SCF unconverged, 6 runs (spin-polarised, cell with vacuum): from 51 min (84 atoms, 16 k-points) to 3.5 h (84 atoms, 60 k-points) on 32 vCPUs, summing to 12 h.", "r²SCAN+U single point, out of memory, 4 runs (spin-polarised, cell with vacuum): from 2 s to 3 s (both of those: 84 atoms, 16 k-points) on 32 vCPUs, summing to 10 s.", "r²SCAN+U relaxation in a fixed cell, unfinished (56 atoms, 14 k-points, spin-polarised, cell with vacuum): 5.0 h on 32 vCPUs (AMD EPYC).", "r²SCAN+U single point with band energies (28 atoms, 48 k-points, bands at 1 k-point, spin-polarised): 2.0 min on 16 vCPUs (AMD EPYC).", "r²SCAN+U single point with band energies (28 atoms, 24 k-points, bands at 1 k-point, spin-polarised): 3.1 min on 4 vCPUs (AMD EPYC).", "HSE06 single point with band energies (28 atoms, 24 k-points, bands at 1 k-point, spin-polarised): 11 min on 32 vCPUs (AMD EPYC).", "Together these used 1133 vCPU-hours.", "These runs were for 6 cuts of its faces together."]}}